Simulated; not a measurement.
{"formula": "Sr2AgCuF8", "space_group": "P-1", "property": "Bader charges", "method": {"name": "r²SCAN+U (U = 3 eV on Cu), with Bader's analysis of the density", "program": "our DFT code", "known_error": "In our tests on over 100 crystals, our DFT code's and VASP's mean charges of an element differed by 0.01 e in the median, and by about 0.3 e at most, in perchlorates, where our DFT code's match a calculation with all the electrons."}, "notes": ["A Bader charge is not an oxidation state: in a salt it's usually smaller, and in an alloy it also counts how the atoms share the space.", "Our own script averages the atoms' charges, and gives any maximum of the density on a bond between two like atoms of a non-metal or metalloid to those atoms.", "The remaining notes are on the crystal's structure and ground state.", "r²SCAN+U can choose the wrong magnetic order, or give one to a crystal that really has none.", "Where Cu is beyond divalent, the gap and the moments can be false: r²SCAN with a U gave both to LaCuO₃, whose films are paramagnetic metals (Wang et al., arXiv:2504.07369, 2025)."], "caution": "The crystal's structure or ground state is in some doubt; see the notes after the results.", "values": {"mean_charges_e": {"Ag": 1.25, "Sr": 1.74, "Cu": 1.4, "F": -0.76}, "mean_basin_volumes_Å3": {"Ag": 16.5, "Sr": 16.4, "Cu": 11.3, "F": 14.9}}, "structure": {"cell": {"a": 4.122, "b": 5.453, "c": 8.227, "alpha": 81.51, "beta": 88.26, "gamma": 81.3}, "sites": [["Ag", "1a", 0, 0, 0], ["Sr", "2i", 0.497, 0.4894, 0.2551], ["Cu", "1b", 0, 0, 0.5], ["F", "2i", 0.0574, 0.2559, 0.7877], ["F", "2i", 0.0584, 0.2185, 0.3031], ["F", "2i", 0.3867, 0.7703, 0.4691], ["F", "2i", 0.4348, 0.7568, 0.974]], "relaxed_in": "r²SCAN+U (U = 3 eV on Cu)", "starting_structure": "a calculated one from the Alexandria database"}, "ground_state": {"method": "r²SCAN+U", "program": "our DFT code", "energy_above_hull_meV_per_atom": 33, "magnetic_order": "ferrimagnetic", "kind_of_order_is_decided_in_this_method": false}, "notes_on_the_results": {"notes": ["The remaining notes are on the crystal's structure and ground state.", "The magnetic order is undecided, since the lowest states are too close to rank with confidence.", "The crystal has moments on Ag, which has no U, and in our tests on such compounds the gap in r²SCAN+U was typically a third of HSE06's."]}, "run_times": {"this_property": ["Our DFT code, r²SCAN+U single point with Bader charges (12 atoms, 216 k-points, spin-polarised): 31 s on 16 vCPUs (AMD EPYC)."]}}